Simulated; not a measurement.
{"formula": "Ca5Pd4Ag", "space_group": "P4/mmm", "property": "plasma frequency and Fermi velocity", "method": {"name": "r²SCAN", "program": "The DFT code and BoltzTraP2 26.3.1", "known_error": "In our tests on 28 metals, its plasma frequencies missed the measured ones by 13% in the median and were mostly too high, most of all in the magnets Fe and FeSn, at 1.7 and 2.6 times the measured."}, "notes": ["BoltzTraP2 interpolated the bands from 1512 irreducible k-points. The sums over the Fermi surface are at 300 K, without spin–orbit coupling. The plasma frequency is Drude's, unscreened. All electrons are taken to have one mean free path λ, which isn't calculated. Correlations that make electrons heavier are left out."], "structure": {"cell": {"a": 3.526, "c": 17.86}, "sites": [["Ca", "1a", 0, 0, 0], ["Ca", "2g", 0, 0, 0.1938], ["Ca", "2g", 0, 0, 0.3875], ["Pd", "2h", 0.5, 0.5, 0.0973], ["Pd", "2h", 0.5, 0.5, 0.292], ["Ag", "1d", 0.5, 0.5, 0.5]], "relaxed_in": "r²SCAN", "starting_structure": "a calculated one from the Alexandria database"}, "values": {"plasma_frequency_eV": 4.55, "rms_fermi_velocity_1e5_m_per_s": 7.55, "resistivity_times_mean_free_path_1e-16_ohm_m2": 19.7, "lowest_plasma_frequency_eV": 4.0, "highest_plasma_frequency_eV": 4.81, "resistivity_times_mean_free_path_along_best_axis_1e-16_ohm_m2": 17.8, "resistivity_times_mean_free_path_along_worst_axis_1e-16_ohm_m2": 25.2}, "ground_state": {"method": "r²SCAN", "program": "dft", "energy_above_hull_meV_per_atom": 20, "magnetic_order": "none"}, "notes_on_the_results": {"notes": ["The plasma frequency is 4.81 eV in the ab plane and 4.00 along c, with a root mean square of 4.55. On their own k-mesh, these sums have 0.31 states per eV and atom at the Fermi level.", "The resistivity times λ is 17.8 × 10⁻¹⁶ Ω m² in the ab plane and 25.2 along c, with a harmonic mean of 19.7."]}, "run_times": {"this_property": ["r²SCAN single point with band energies (10 atoms, 256 k-points, bands at 56 k-points): 21 s on 4 vCPUs (AMD EPYC).", "r²SCAN single point with band energies, 9 runs (10 atoms, 256 k-points): from 12 s (bands at 264 k-points) to 24 s (bands at 756 k-points) on 16 vCPUs (AMD EPYC), summing to 2.5 min.", "BoltzTraP2, band interpolation and Boltzmann transport, 5 runs (10 atoms): from 14 s (8 bands, 56 irreducible k-points) to 26 s (9 bands, 1,512 irreducible k-points) on 4 vCPUs (Intel Xeon), summing to 89 s.", "Together these used 48 vCPU-minutes."]}}